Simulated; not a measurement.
{"formula": "TlPdTe", "space_group": "C2/m", "property": "plasma frequency and Fermi velocity", "method": {"name": "r²SCAN+rVV10", "program": "The DFT code and BoltzTraP2 26.3.1", "known_error": "In our tests on 28 metals, its plasma frequencies missed the measured ones by 13% in the median and were mostly too high, most of all in the magnets Fe and FeSn, at 1.7 and 2.6 times the measured."}, "notes": ["BoltzTraP2 interpolated the bands from 348 irreducible k-points. The sums over the Fermi surface are at 300 K, without spin–orbit coupling. The plasma frequency is Drude's, unscreened. All electrons are taken to have one mean free path λ, which isn't calculated. Correlations that make electrons heavier are left out."], "structure": {"cell": {"a": 12.565, "b": 4.007, "c": 6.404, "beta": 95.55}, "sites": [["Tl", "4i", 0.1453, 0, 0.3789], ["Pd", "2a", 0, 0, 0], ["Pd", "2d", 0, 0.5, 0.5], ["Te", "4i", 0.3859, 0, 0.1353]], "relaxed_in": "r²SCAN+rVV10", "starting_structure": "a calculated one from the Alexandria database"}, "values": {"plasma_frequency_eV": 2.75, "rms_fermi_velocity_1e5_m_per_s": 5.33, "resistivity_times_mean_free_path_1e-16_ohm_m2": 36.7, "lowest_plasma_frequency_eV": 1.82, "highest_plasma_frequency_eV": 3.29, "resistivity_times_mean_free_path_along_best_axis_1e-16_ohm_m2": 25.9, "resistivity_times_mean_free_path_along_worst_axis_1e-16_ohm_m2": 81.5}, "ground_state": {"method": "r²SCAN+rVV10", "program": "dft", "energy_above_hull_meV_per_atom": 30, "magnetic_order": "none"}, "notes_on_the_results": {"notes": ["The plasma frequency is 3.29 eV at 16° from a, 2.93 along b and 1.82 at 16° from the normal to the ab plane, with a root mean square of 2.75. On their own k-mesh, these sums have 0.27 states per eV and atom at the Fermi level.", "The resistivity times λ is 25.9 × 10⁻¹⁶ Ω m² at 19° from a, 32.4 along b and 81.5 at 19° from the normal to the ab plane, with a harmonic mean of 36.7.", "The remaining notes are on the crystal's structure and ground state.", "The crystal lies 30 meV per atom above another structure of this formula, one from Alexandria in space group C2/m too, with much the same sites but 4% smaller in volume."]}, "run_times": {"this_property": ["r²SCAN+rVV10 single point with band energies, 3 runs (6 atoms, 288 k-points): from 5 s (bands at 320 k-points) to 16 s (bands at 348 k-points) on 16 vCPUs, summing to 28 s.", "BoltzTraP2, band interpolation and Boltzmann transport, 2 runs (6 atoms, 3 bands): 4 s (137 irreducible k-points) and 5 s (348 irreducible k-points) on 4 vCPUs (AMD EPYC).", "Together these used 8.1 vCPU-minutes."]}}